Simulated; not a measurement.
{"formula": "C10H20N2NiS4", "space_group": "P2_1/c", "property": "effective masses", "method": {"name": "r²SCAN+rVV10 without spin–orbit coupling or phonons, as the bare bands' conductivity masses, averaged over each edge's carriers at 300 K", "program": "The DFT code and BoltzTraP2 26.3.1"}, "notes": ["A carrier's mass is the harmonic mean over directions.", "The distance to the next band is the least at one k-point, among the states within 0.1 eV of the edge.", "A density-of-states mass gives the effective density of states at 300 K, and can lie under the conductivity mass where a band isn't parabolic.", "Values are capped at 50 mₑ. A heavier mass is only rough, and the interpolation's noise can make it far too light.", "Coordinates of k are in the reciprocal axes of the conventional cell."], "caution": "Some of these results are doubtful; see the notes after them.", "structure": {"cell": {"a": 5.886, "b": 11.323, "c": 11.421, "beta": 96.19}, "sites": [["N", "4e", 0.2482, 0.2457, 0.2304], ["H", "4e", 0.0658, 0.6731, 0.754], ["H", "4e", 0.0675, 0.5305, 0.1947], ["H", "4e", 0.0941, 0.0719, 0.5791], ["H", "4e", 0.1643, 0.1228, 0.8447], ["H", "4e", 0.3384, 0.0287, 0.6744], ["H", "4e", 0.3133, 0.214, 0.4675], ["H", "4e", 0.3488, 0.0767, 0.397], ["H", "4e", 0.4116, 0.6504, 0.0285], ["H", "4e", 0.421, 0.6779, 0.2476], ["H", "4e", 0.4593, 0.6856, 0.6774], ["Ni", "2a", 0, 0, 0], ["C", "4e", 0.1147, 0.1489, 0.7533], ["C", "4e", 0.1563, 0.0488, 0.6697], ["C", "4e", 0.1698, 0.1668, 0.1511], ["C", "4e", 0.4263, 0.1631, 0.417], ["C", "4e", 0.4653, 0.2273, 0.3039], ["S", "4e", 0.0941, 0.671, 0.4294], ["S", "4e", 0.3136, 0.0428, 0.1131]], "relaxed_in": "r²SCAN+rVV10", "starting_structure": "a measured one from the Crystallography Open Database"}, "values": {"electron_mass_mₑ": 19, "electron_masses_by_direction_mₑ": {"at 29° from the normal to the bc plane": 10, "along b": 22, "at 3° from [10−1]": "over 50"}, "electron_density_of_states_mass_mₑ": 12, "effective_density_of_conduction_states_at_300_K_per_cm3": 1e+21, "conduction_bottom_at": "Γ", "distance_to_the_next_conduction_band_eV": 0.0, "hole_mass_mₑ": 12, "hole_masses_by_direction_mₑ": {"along a": 4.2, "along b": "over 50", "normal to the ab plane": "over 50"}, "hole_density_of_states_mass_mₑ": 10, "effective_density_of_valence_states_at_300_K_per_cm3": 8e+20, "valence_top_at": "zone-boundary point k = (0.5, 0, 0)", "distance_to_the_next_valence_band_eV": 0.0}, "ground_state": {"method": "r²SCAN+rVV10", "program": "dft", "energy_above_hull_meV_per_atom": 110, "magnetic_order": "none"}, "notes_on_the_results": {"notes": ["Electrons, whose edge lies at Γ: 10.5 mₑ at 29° from the normal to the bc plane, 21.5 along b and 66 at 3° from [10−1], with a harmonic mean of 19.1. Their density-of-states mass, with all bands and valleys, is 11.8 mₑ. At the edge's own wavevector, the next band lies 0.08 eV higher. Among the states within 0.1 eV of the edge, that vertical distance falls to zero.", "Holes, whose edge lies at the zone-boundary point k = (0.5, 0, 0): 4.17 mₑ along a, 120 along b and 130 normal to the ab plane, with a harmonic mean of 11.7. Their density-of-states mass, with all bands and valleys, is 10.0 mₑ. At the edge's own wavevector, the next band lies 0.03 eV lower. Among the states within 0.1 eV of the edge, that vertical distance falls to zero.", "HSE06 puts the conduction bottom at zone-boundary point k = (0.5, 0, 0), so the electrons' masses may differ from these.", "The gap of these bands, 1.81 eV, is well under HSE06's with spin–orbit coupling, 3.48, so their edges may be other states than the real ones, or have other shapes.", "The interpolation failed our checks on a uniform k-mesh of 72 points, so these masses are from one of 192, with any finer points near the band edges.", "The remaining notes are on the crystal's structure and ground state.", "Its volume ends 8% smaller than in the measured structure from which it began. The calculation leaves out thermal and zero-point expansion.", "In our tests on crystals of molecules, so narrow a gap in r²SCAN+rVV10 was typically 40 to 50% narrower than HSE06's."], "on_the_method": {"known_error": "We have no test on crystals of molecules or on bands as narrow as its electrons' and holes', whose masses depend strongly on the functional, and whose real carriers often hop as small polarons."}}, "run_times": {"this_property": ["r²SCAN+rVV10 single point with band energies, 9 runs (74 atoms, 12 k-points): from 11 s (bands at 26 k-points) to 87 s (bands at 320 k-points) on 16 vCPUs, summing to 8.3 min.", "BoltzTraP2, band interpolation and Boltzmann transport, 2 runs (74 atoms, 10 bands): 4 s (126 irreducible k-points) and 7 s (583 irreducible k-points) on 4 vCPUs (AMD EPYC).", "Together these used 2.2 vCPU-hours."]}}